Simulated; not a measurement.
{"formula": "Ba2Rh3Sn", "space_group": "R-3m", "property": "electric field gradients and quadrupole couplings", "method": {"name": "r²SCAN", "program": "dft", "known_error": "In our tests on 74 crystals, 83 quadrupole couplings of various elements lay typically 10% from the measured ones, and within 25% four times in five, though small ones can be far off."}, "notes": ["The gradients are for atoms at rest. Vzz is the tensor's principal value of largest size. A coupling is the size of eQVzz/h, for the isotope's tabulated quadrupole moment Q (Stone, IAEA, INDC(NDS)-0833, 2021).", "Spin–orbit coupling is left out, which can move the gradients at and beside Sn. In our tests it moved some heavy elements' by next to nothing, and Bi's in Bi₂Se₃ by over half."], "caution": "Some of these results are doubtful; see the notes after them.", "values": {"sites": {"Ba": {"Vzz_1e21_V_per_m2": 5.34, "asymmetry": 0.0, "Vzz_axis": "along c (towards a neighbouring Ba)", "isotope": "137Ba", "quadrupole_coupling_size_MHz": 30.5, "highest_NQR_line_MHz": 15.2}, "Rh": {"Vzz_1e21_V_per_m2": -6.23, "asymmetry": 0.85}, "Sn": {"Vzz_1e21_V_per_m2": -11.8, "asymmetry": 0.0}}}, "structure": {"cell": {"a": 6.008, "c": 12.711}, "sites": [["Ba", "6c", 0, 0, 0.3688], ["Rh", "9d", 0.5, 0, 0.5], ["Sn", "3a", 0, 0, 0]], "relaxed_in": "r²SCAN", "starting_structure": "a calculated one from the Alexandria database"}, "ground_state": {"method": "r²SCAN", "program": "dft", "energy_above_hull_meV_per_atom": 14, "magnetic_order": "none"}, "notes_on_the_results": {"notes": ["At Rh and Sn, a coarser mesh of k-points may change the gradient by up to a quarter, or by 0.04 × 10²¹ V/m² where it is small.", "Where the asymmetry is near 1, Vzz's sign and axis say little."]}, "run_times": {"this_property": ["r²SCAN single point with electric field gradients (6 atoms, 15×15×15 k-mesh): 9 s on 16 vCPUs (AMD EPYC).", "r²SCAN single point with electric field gradients (6 atoms, 12×12×12 k-mesh): 22 s on 4 vCPUs (AMD EPYC).", "Together these used 3.9 vCPU-minutes."]}}